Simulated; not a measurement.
{"material": "amorphous Si₀.₆Sr₀.₄O₁.₆ on 4H-SiC", "family": "amorphous insulators on GaN and silicon carbide", "design": {"channel": "4H-SiC", "host": "Si", "guest": "Sr", "share": 0.4, "nitrogen": 0}, "what": "one periodic stack of amorphous Si₀.₆Sr₀.₄O₁.₆ and 4H-SiC(0001), with two interfaces", "formula": "Sr16C120H24O76Si144", "method": "Quenched from the melt with the learned potential PET-MAD, and partly relaxed in r²SCAN with the channel's inner planes held. The barriers use this stack's line-up, HSE06 edges for the channel, and dielectric-dependent PBE0 edges for the vibrating glass. The channel is two mirrored halves, whose backs are capped with hydrogen and face each other across a gap.", "check_against_measurements": {"summary": "Barriers for holes were compared with 18 photoemission values from three groups, mostly of simple oxides on GaN. A change of insulator within one group's values was 0.63 eV off, against 1.03 eV for predicting no change, but among the metal oxides alone it was hardly better than predicting no change. Barriers for electrons failed the same check (1.6 eV off, no better than no change), and oxynitrides, the interface's own dipole and the other properties are unchecked.", "properties": {"barrier for holes": {"bar": "missed, with an error in a change of 0.63 eV, where 0.5 was allowed and predicting no change gives 1.03", "least_change_taken_as_resolved": "0.65 eV"}}, "failed": {"barrier for electrons": "an error in a change of 1.63 eV, against a bar of 0.50 and 1.60 for predicting no change"}}, "known_limit": "Against 12 measured cases on GaN and SiC, ten of this method's conduction edges were within about 0.8 eV, as often high as low. MgO's was about 3 eV too low, and that of an oxide of Al and Ti 1.5 eV too high. So a change in the barrier for electrons between insulators was no better than predicting none.", "caveats": ["By our own rule, a cell is partly crystallised if its cations' strongest Bragg peak is over half a perfect crystal's. Glassy ones have 0.15 to 0.4 of it, and some lie between.", "The hybrid's gaps of these glasses can miss those of real films by about 2 eV either way. Silica's is 9.9 eV against a measured 8.9 (Afanas'ev and Stesmans, 2000), and MgO's barriers on GaN are 2.3 eV for holes and 0.1 for electrons, against a measured 1.2 and 2.8 (Supardan and colleagues, 2019)."], "against_photoemission": "This very pair wasn't compared. In the check's SiO₂ on 4H-SiC, the insulator's conduction edge over the channel's valence edge is 0.13 eV above one group's measured value, and the barrier for holes is 0.88 eV above one group's measured value. This design may miss by another amount.", "quench_ps": 13.8, "partly_crystallised": false, "strongest_bragg_peak_of_the_cations": 0.249, "barriers_ev": {"electrons": 2.239, "holes": 2.34}, "r2scan_gap_at_one_k_point_ev": 2.269, "largest_force_left_ev_angstrom": 0.039, "structure_from_learned_potential": {"lattice_angstrom": [[9.228, 5.328, 0.0], [-9.228, 5.328, 0.0], [0.0, 0.0, 46.63]], "sites_fractional": [["Si", 0.0022, 0.5042, 0.589], ["Si", 0.1667, 0.8344, 0.5864], ["Si", 0.0001, 0.001, 0.5853], ["Si", 0.1562, 0.3274, 0.5907], ["Si", 0.3328, 0.6667, 0.587], ["Si", 0.3283, 0.1617, 0.5899], ["Si", 0.4963, 0.4926, 0.5896], ["Si", 0.6668, 0.8327, 0.5864], ["Si", 0.5, 0.9985, 0.5861], ["Si", 0.6658, 0.3389, 0.5889], ["Si", 0.8369, 0.6691, 0.5863], ["Si", 0.8336, 0.1717, 0.5884], ["C", 0.1689, 0.6691, 0.574], ["C", 0.334, 0.9996, 0.5742], ["C", 0.166, 0.169, 0.5747], ["C", 0.329, 0.4954, 0.5769], ["C", 0.5005, 0.832, 0.5729], ["C", 0.4965, 0.33, 0.5748], ["C", 0.6644, 0.6633, 0.5752], ["C", 0.8319, 0.0021, 0.5745], ["C", 0.6661, 0.1696, 0.5755], ["C", 0.8335, 0.5009, 0.5743], ["C", 0.0012, 0.8347, 0.5722], ["C", 0.999, 0.3348, 0.5746], ["Si", 0.167, 0.6671, 0.5336], ["Si", 0.3334, 0.0002, 0.5337], ["Si", 0.1671, 0.168, 0.5341], ["Si", 0.3319, 0.4981, 0.5347], ["Si", 0.4997, 0.8329, 0.533], ["Si", 0.4992, 0.3326, 0.5343], ["Si", 0.6658, 0.6654, 0.5339], ["Si", 0.8331, 0.0008, 0.5336], ["Si", 0.6668, 0.1679, 0.5341], ["Si", 0.8333, 0.4999, 0.5339], ["Si", 0.0004, 0.8334, 0.5327], ["Si", 0.0002, 0.3335, 0.5342], ["C", 0.1667, 0.5, 0.5203], ["C", 0.3333, 0.8333, 0.5203], ["C", 0.1667, 1.0, 0.5203], ["C", 0.3333, 0.3333, 0.5203], ["C", 0.5, 0.6667, 0.5203], ["C", 0.5, 0.1667, 0.5203], ["C", 0.6667, 0.5, 0.5203], ["C", 0.8333, 0.8333, 0.5203], ["C", 0.6667, 1.0, 0.5203], ["C", 0.8333, 0.3333, 0.5203], ["C", 0.0, 0.6667, 0.5203], ["C", 0.0, 0.1667, 0.5203], ["Si", 0.1667, 0.5, 0.4797], ["Si", 0.3333, 0.8333, 0.4797], ["Si", 0.1667, 1.0, 0.4797], ["Si", 0.3333, 0.3333, 0.4797], ["Si", 0.5, 0.6667, 0.4797], ["Si", 0.5, 0.1667, 0.4797], ["Si", 0.6667, 0.5, 0.4797], ["Si", 0.8333, 0.8333, 0.4797], ["Si", 0.6667, 1.0, 0.4797], ["Si", 0.8333, 0.3333, 0.4797], ["Si", 0.0, 0.6667, 0.4797], ["Si", 0.0, 0.1667, 0.4797], ["C", 0.1667, 0.6667, 0.4662], ["C", 0.3333, 0.0, 0.4662], ["C", 0.1667, 0.1667, 0.4662], ["C", 0.3333, 0.5, 0.4662], ["C", 0.5, 0.8333, 0.4662], ["C", 0.5, 0.3333, 0.4662], ["C", 0.6667, 0.6667, 0.4662], ["C", 0.8333, 0.0, 0.4662], ["C", 0.6667, 0.1667, 0.4662], ["C", 0.8333, 0.5, 0.4662], ["C", 0.0, 0.8333, 0.4662], ["C", 0.0, 0.3333, 0.4662], ["Si", 0.1667, 0.6667, 0.4257], ["Si", 0.3333, 0.0, 0.4257], ["Si", 0.1667, 0.1667, 0.4257], ["Si", 0.3333, 0.5, 0.4257], ["Si", 0.5, 0.8333, 0.4257], ["Si", 0.5, 0.3333, 0.4257], ["Si", 0.6667, 0.6667, 0.4257], ["Si", 0.8333, 0.0, 0.4257], ["Si", 0.6667, 0.1667, 0.4257], ["Si", 0.8333, 0.5, 0.4257], ["Si", 0.0, 0.8333, 0.4257], ["Si", 0.0, 0.3333, 0.4257], ["C", 1.0, 0.5, 0.4123], ["C", 0.1667, 0.8333, 0.4123], ["C", 0.0, 0.0, 0.4123], ["C", 0.1667, 0.3333, 0.4123], ["C", 0.3333, 0.6667, 0.4123], ["C", 0.3333, 0.1667, 0.4123], ["C", 0.5, 0.5, 0.4123], ["C", 0.6667, 0.8333, 0.4123], ["C", 0.5, 1.0, 0.4123], ["C", 0.6667, 0.3333, 0.4123], ["C", 0.8333, 0.6667, 0.4123], ["C", 0.8333, 0.1667, 0.4123], ["Si", 1.0, 0.5, 0.3717], ["Si", 0.1667, 0.8333, 0.3717], ["Si", 0.0, 0.0, 0.3717], ["Si", 0.1667, 0.3333, 0.3717], ["Si", 0.3333, 0.6667, 0.3717], ["Si", 0.3333, 0.1667, 0.3717], ["Si", 0.5, 0.5, 0.3717], ["Si", 0.6667, 0.8333, 0.3717], ["Si", 0.5, 1.0, 0.3717], ["Si", 0.6667, 0.3333, 0.3717], ["Si", 0.8333, 0.6667, 0.3717], ["Si", 0.8333, 0.1667, 0.3717], ["C", 0.1667, 0.6667, 0.3582], ["C", 0.3333, 0.0, 0.3582], ["C", 0.1667, 0.1667, 0.3582], ["C", 0.3333, 0.5, 0.3582], ["C", 0.5, 0.8333, 0.3582], ["C", 0.5, 0.3333, 0.3582], ["C", 0.6667, 0.6667, 0.3582], ["C", 0.8333, 0.0, 0.3582], ["C", 0.6667, 0.1667, 0.3582], ["C", 0.8333, 0.5, 0.3582], ["C", 0.0, 0.8333, 0.3582], ["C", 0.0, 0.3333, 0.3582], ["H", 0.1667, 0.6667, 0.3352], ["H", 0.3333, 0.0, 0.3352], ["H", 0.1667, 0.1667, 0.3352], ["H", 0.3333, 0.5, 0.3352], ["H", 0.5, 0.8333, 0.3352], ["H", 0.5, 0.3333, 0.3352], ["H", 0.6667, 0.6667, 0.3352], ["H", 0.8333, 0.0, 0.3352], ["H", 0.6667, 0.1667, 0.3352], ["H", 0.8333, 0.5, 0.3352], ["H", 0.0, 0.8333, 0.3352], ["H", 0.0, 0.3333, 0.3352], ["Si", 0.0031, 0.5056, 0.0008], ["Si", 0.1665, 0.8342, 0.0008], ["Si", 0.0016, 0.003, 0.0011], ["Si", 0.1703, 0.3342, 0.0006], ["Si", 0.3345, 0.6693, 0.0016], ["Si", 0.3284, 0.1658, 1.0], ["Si", 0.5086, 0.5008, 0.9982], ["Si", 0.6624, 0.8324, 0.9995], ["Si", 0.4963, 0.0022, 0.0002], ["Si", 0.6696, 0.3333, 0.9999], ["Si", 0.8378, 0.6691, 0.0003], ["Si", 0.836, 0.1732, 0.9995], ["C", 0.1687, 0.6688, 0.0145], ["C", 0.3313, 0.0013, 0.0136], ["C", 0.1665, 0.1683, 0.0152], ["C", 0.3392, 0.502, 0.0124], ["C", 0.5004, 0.8368, 0.0138], ["C", 0.5008, 0.3319, 0.0122], ["C", 0.6698, 0.6692, 0.0126], ["C", 0.8313, 0.0015, 0.0118], ["C", 0.6671, 0.1666, 0.0133], ["C", 0.8338, 0.5007, 0.0139], ["C", 0.0009, 0.8358, 0.0141], ["C", 0.0034, 0.3376, 0.0129], ["Si", 0.1669, 0.667, 0.0546], ["Si", 0.3327, 0.0002, 0.0541], ["Si", 0.1668, 0.1668, 0.0547], ["Si", 0.3347, 0.5, 0.0537], ["Si", 0.5003, 0.8343, 0.0543], ["Si", 0.5, 0.3332, 0.0535], ["Si", 0.6671, 0.667, 0.0537], ["Si", 0.8326, 0.0002, 0.0536], ["Si", 0.6667, 0.1666, 0.054], ["Si", 0.8332, 0.5, 0.0542], ["Si", 0.0002, 0.8338, 0.0543], ["Si", 0.0005, 0.3341, 0.0539], ["C", 0.1667, 0.5, 0.0674], ["C", 0.3333, 0.8333, 0.0674], ["C", 0.1667, 1.0, 0.0674], ["C", 0.3333, 0.3333, 0.0674], ["C", 0.5, 0.6667, 0.0674], ["C", 0.5, 0.1667, 0.0674], ["C", 0.6667, 0.5, 0.0674], ["C", 0.8333, 0.8333, 0.0674], ["C", 0.6667, 1.0, 0.0674], ["C", 0.8333, 0.3333, 0.0674], ["C", 0.0, 0.6667, 0.0674], ["C", 0.0, 0.1667, 0.0674], ["Si", 0.1667, 0.5, 0.108], ["Si", 0.3333, 0.8333, 0.108], ["Si", 0.1667, 1.0, 0.108], ["Si", 0.3333, 0.3333, 0.108], ["Si", 0.5, 0.6667, 0.108], ["Si", 0.5, 0.1667, 0.108], ["Si", 0.6667, 0.5, 0.108], ["Si", 0.8333, 0.8333, 0.108], ["Si", 0.6667, 1.0, 0.108], ["Si", 0.8333, 0.3333, 0.108], ["Si", 0.0, 0.6667, 0.108], ["Si", 0.0, 0.1667, 0.108], ["C", 0.1667, 0.6667, 0.1215], ["C", 0.3333, 0.0, 0.1215], ["C", 0.1667, 0.1667, 0.1215], ["C", 0.3333, 0.5, 0.1215], ["C", 0.5, 0.8333, 0.1215], ["C", 0.5, 0.3333, 0.1215], ["C", 0.6667, 0.6667, 0.1215], ["C", 0.8333, 0.0, 0.1215], ["C", 0.6667, 0.1667, 0.1215], ["C", 0.8333, 0.5, 0.1215], ["C", 0.0, 0.8333, 0.1215], ["C", 0.0, 0.3333, 0.1215], ["Si", 0.1667, 0.6667, 0.162], ["Si", 0.3333, 0.0, 0.162], ["Si", 0.1667, 0.1667, 0.162], ["Si", 0.3333, 0.5, 0.162], ["Si", 0.5, 0.8333, 0.162], ["Si", 0.5, 0.3333, 0.162], ["Si", 0.6667, 0.6667, 0.162], ["Si", 0.8333, 0.0, 0.162], ["Si", 0.6667, 0.1667, 0.162], ["Si", 0.8333, 0.5, 0.162], ["Si", 0.0, 0.8333, 0.162], ["Si", 0.0, 0.3333, 0.162], ["C", 1.0, 0.5, 0.1754], ["C", 0.1667, 0.8333, 0.1754], ["C", 0.0, 0.0, 0.1754], ["C", 0.1667, 0.3333, 0.1754], ["C", 0.3333, 0.6667, 0.1754], ["C", 0.3333, 0.1667, 0.1754], ["C", 0.5, 0.5, 0.1754], ["C", 0.6667, 0.8333, 0.1754], ["C", 0.5, 1.0, 0.1754], ["C", 0.6667, 0.3333, 0.1754], ["C", 0.8333, 0.6667, 0.1754], ["C", 0.8333, 0.1667, 0.1754], ["Si", 1.0, 0.5, 0.216], ["Si", 0.1667, 0.8333, 0.216], ["Si", 0.0, 0.0, 0.216], ["Si", 0.1667, 0.3333, 0.216], ["Si", 0.3333, 0.6667, 0.216], ["Si", 0.3333, 0.1667, 0.216], ["Si", 0.5, 0.5, 0.216], ["Si", 0.6667, 0.8333, 0.216], ["Si", 0.5, 1.0, 0.216], ["Si", 0.6667, 0.3333, 0.216], ["Si", 0.8333, 0.6667, 0.216], ["Si", 0.8333, 0.1667, 0.216], ["C", 0.1667, 0.6667, 0.2295], ["C", 0.3333, 0.0, 0.2295], ["C", 0.1667, 0.1667, 0.2295], ["C", 0.3333, 0.5, 0.2295], ["C", 0.5, 0.8333, 0.2295], ["C", 0.5, 0.3333, 0.2295], ["C", 0.6667, 0.6667, 0.2295], ["C", 0.8333, 0.0, 0.2295], ["C", 0.6667, 0.1667, 0.2295], ["C", 0.8333, 0.5, 0.2295], ["C", 0.0, 0.8333, 0.2295], ["C", 0.0, 0.3333, 0.2295], ["H", 0.1667, 0.6667, 0.2525], ["H", 0.3333, 0.0, 0.2525], ["H", 0.1667, 0.1667, 0.2525], ["H", 0.3333, 0.5, 0.2525], ["H", 0.5, 0.8333, 0.2525], ["H", 0.5, 0.3333, 0.2525], ["H", 0.6667, 0.6667, 0.2525], ["H", 0.8333, 0.0, 0.2525], ["H", 0.6667, 0.1667, 0.2525], ["H", 0.8333, 0.5, 0.2525], ["H", 0.0, 0.8333, 0.2525], ["H", 0.0, 0.3333, 0.2525], ["O", 0.9474, 0.5126, 0.8709], ["Sr", 0.9339, 0.9778, 0.7665], ["Sr", 0.4366, 0.219, 0.8763], ["Sr", 0.0265, 0.1862, 0.8411], ["Si", 0.0055, 0.8473, 0.6334], ["O", 0.5022, 0.9739, 0.6215], ["O", 0.6951, 0.763, 0.7774], ["O", 0.0098, 0.6835, 0.9179], ["O", 0.5627, 0.5235, 0.8592], ["O", 0.4736, 0.0019, 0.7732], ["O", 0.1253, 0.3064, 0.6266], ["Si", 0.1623, 0.8406, 0.7131], ["O", 0.6833, 0.3271, 0.9648], ["O", 0.0993, 0.7963, 0.8672], ["Sr", 0.8688, 0.2588, 0.7137], ["Si", 0.3641, 0.3056, 0.7853], ["Si", 0.2116, 0.0172, 0.8124], ["O", 0.6769, 0.5356, 0.6684], ["O", 0.45, 0.4246, 0.81], ["Sr", 0.5668, 0.3772, 0.712], ["O", 0.2349, 0.0098, 0.7051], ["O", 0.635, 0.8175, 0.964], ["O", 0.4779, 0.2682, 0.6665], ["O", 0.2999, 0.1584, 0.9652], ["O", 0.9924, 0.8501, 0.6668], ["Si", 0.574, 0.4079, 0.6465], ["O", 0.9945, 0.3771, 0.6691], ["O", 0.3434, 0.6802, 0.9666], ["O", 0.6822, 0.6041, 0.9099], ["O", 0.2564, 0.8162, 0.739], ["O", 0.9303, 0.2517, 0.8822], ["Sr", 0.2061, 0.4097, 0.9038], ["O", 0.5013, 0.8308, 0.6682], ["Si", 0.3302, 0.4669, 0.731], ["O", 0.9514, 0.348, 0.8122], ["O", 0.7518, 0.8574, 0.7255], ["O", 0.8632, 0.6713, 0.9654], ["O", 0.305, 0.3698, 0.7608], ["O", 0.1493, 0.8411, 0.6219], ["O", 0.697, 0.2872, 0.8669], ["Si", 0.5318, 0.5075, 0.9284], ["O", 0.491, 0.8586, 0.9232], ["Sr", 0.2003, 0.1701, 0.6707], ["Si", 0.071, 0.6587, 0.8874], ["Si", 0.1604, 0.1647, 0.9513], ["O", 0.0, 0.7734, 0.7288], ["O", 0.203, 0.9374, 0.7822], ["O", 0.8423, 0.1992, 0.9642], ["Sr", 0.3741, 0.0022, 0.663], ["O", 0.9438, 0.1201, 0.6695], ["O", 0.0149, 0.0233, 0.9661], ["Sr", 0.2514, 0.5803, 0.6756], ["Sr", 0.7991, 0.4681, 0.8226], ["O", 0.3572, 0.6874, 0.6225], ["O", 0.1718, 0.7479, 0.6865], ["Si", 0.7646, 0.2685, 0.9437], ["O", 0.9977, 0.9853, 0.6204], ["O", 0.2169, 0.1687, 0.7997], ["O", 0.2028, 0.5026, 0.7278], ["O", 0.4228, 0.3565, 0.9155], ["Si", 0.6816, 0.6687, 0.877], ["Sr", 0.4232, 0.8193, 0.8711], ["Si", 0.5056, 0.8306, 0.6345], ["Sr", 0.8534, 0.0152, 0.9108], ["O", 0.1739, 0.316, 0.9657], ["O", 0.1193, 0.1626, 0.9192], ["O", 0.2984, 0.7478, 0.7913], ["O", 0.3356, 0.0515, 0.8344], ["O", 0.6204, 0.1967, 0.7323], ["O", 0.0157, 0.5184, 0.6225], ["O", 0.917, 0.5818, 0.7734], ["Si", 0.0066, 0.6733, 0.9517], ["O", 0.8626, 0.6977, 0.6212], ["O", 0.4899, 0.6151, 0.7363], ["O", 0.4949, 0.4746, 0.6249], ["O", 0.5417, 0.5074, 0.9639], ["O", 0.8305, 0.7084, 0.8584], ["O", 0.667, 0.3619, 0.6239], ["Si", 0.9914, 0.8576, 0.8574], ["O", 0.8087, 0.0592, 0.8059], ["O", 0.2099, 0.6427, 0.8922], ["O", 0.3382, 0.3853, 0.7029], ["O", 0.3138, 0.1422, 0.6236], ["Si", 0.6625, 0.713, 0.7445], ["O", 0.9265, 0.2224, 0.7612], ["Sr", 0.7629, 0.8437, 0.6746], ["O", 0.2776, 0.3665, 0.8555], ["Si", 0.4818, 0.7399, 0.9454], ["O", 0.7015, 0.2352, 0.788], ["O", 0.4736, 0.2557, 0.7714], ["O", 0.6575, 0.1278, 0.9247], ["Si", 0.9718, 0.2494, 0.6473], ["O", 0.0065, 0.5294, 0.9657], ["Si", 0.3033, 0.8704, 0.7712], ["Sr", 0.9227, 0.568, 0.6654], ["O", 0.8394, 0.1827, 0.6236], ["O", 0.658, 0.8047, 0.8798], ["Si", 0.8468, 0.3441, 0.8835], ["O", 0.1484, 0.814, 0.9659], ["O", 0.042, 0.9229, 0.8242], ["O", 0.4244, 0.6446, 0.8355], ["O", 0.8546, 0.3819, 0.9189], ["Si", 0.8466, 0.2129, 0.7915], ["Si", 0.8844, 0.6079, 0.7409], ["Si", 0.4875, 0.008, 0.9305], ["O", 0.3867, 0.0183, 0.9076], ["Si", 0.4188, 0.4937, 0.8398], ["O", 0.8715, 0.4877, 0.7182], ["Si", 0.5682, 0.1725, 0.7644], ["Sr", 0.5575, 0.8391, 0.8016], ["O", 0.4513, 0.6066, 0.9251], ["Sr", 0.1096, 0.5192, 0.7732], ["O", 0.6507, 0.8323, 0.6221], ["O", 0.4775, 0.0048, 0.9656], ["O", 0.7244, 0.6002, 0.7391], ["O", 0.9888, 0.9848, 0.8741]]}, "structure_after_r2scan": {"lattice_angstrom": [[9.228, 5.328, 0.0], [-9.228, 5.328, 0.0], [0.0, 0.0, 46.63]], "sites_fractional": [["Si", 0.0015, 0.5019, 0.5887], ["Si", 0.1666, 0.8328, 0.5862], ["Si", 0.0002, 0.0, 0.5854], ["Si", 0.1576, 0.3266, 0.5902], ["Si", 0.333, 0.6654, 0.5873], ["Si", 0.3291, 0.1607, 0.5896], ["Si", 0.4976, 0.4918, 0.5897], ["Si", 0.6673, 0.8317, 0.5863], ["Si", 0.5006, 0.9972, 0.5862], ["Si", 0.6666, 0.3378, 0.5885], ["Si", 0.8367, 0.6678, 0.5862], ["Si", 0.835, 0.1714, 0.5887], ["C", 0.1688, 0.6675, 0.5741], ["C", 0.3345, 0.9983, 0.5742], ["C", 0.1663, 0.1675, 0.5746], ["C", 0.3303, 0.495, 0.577], ["C", 0.5006, 0.8308, 0.573], ["C", 0.497, 0.3292, 0.5747], ["C", 0.6648, 0.6628, 0.5752], ["C", 0.8324, 0.0014, 0.5746], ["C", 0.6667, 0.1684, 0.5757], ["C", 0.8336, 0.5001, 0.5741], ["C", 0.0011, 0.8338, 0.5722], ["C", 0.9996, 0.3337, 0.5744], ["Si", 0.1671, 0.6668, 0.5338], ["Si", 0.3336, 0.9999, 0.5338], ["Si", 0.1671, 0.1676, 0.5341], ["Si", 0.3322, 0.4981, 0.5348], ["Si", 0.4997, 0.8327, 0.5331], ["Si", 0.4992, 0.3324, 0.5343], ["Si", 0.6658, 0.6651, 0.534], ["Si", 0.8332, 0.0008, 0.5338], ["Si", 0.667, 0.1676, 0.5343], ["Si", 0.8333, 0.4998, 0.5339], ["Si", 0.0004, 0.8332, 0.5328], ["Si", 0.0001, 0.3333, 0.5342], ["C", 0.1667, 0.5, 0.5203], ["C", 0.3333, 0.8333, 0.5203], ["C", 0.1667, 1.0, 0.5203], ["C", 0.3333, 0.3333, 0.5203], ["C", 0.5, 0.6667, 0.5203], ["C", 0.5, 0.1667, 0.5203], ["C", 0.6667, 0.5, 0.5203], ["C", 0.8333, 0.8333, 0.5203], ["C", 0.6667, 1.0, 0.5203], ["C", 0.8333, 0.3333, 0.5203], ["C", 0.0, 0.6667, 0.5203], ["C", 0.0, 0.1667, 0.5203], ["Si", 0.1667, 0.5, 0.4797], ["Si", 0.3333, 0.8333, 0.4797], ["Si", 0.1667, 1.0, 0.4797], ["Si", 0.3333, 0.3333, 0.4797], ["Si", 0.5, 0.6667, 0.4797], ["Si", 0.5, 0.1667, 0.4797], ["Si", 0.6667, 0.5, 0.4797], ["Si", 0.8333, 0.8333, 0.4797], ["Si", 0.6667, 1.0, 0.4797], ["Si", 0.8333, 0.3333, 0.4797], ["Si", 0.0, 0.6667, 0.4797], ["Si", 0.0, 0.1667, 0.4797], ["C", 0.1667, 0.6667, 0.4662], ["C", 0.3333, 0.0, 0.4662], ["C", 0.1667, 0.1667, 0.4662], ["C", 0.3333, 0.5, 0.4662], ["C", 0.5, 0.8333, 0.4662], ["C", 0.5, 0.3333, 0.4662], ["C", 0.6667, 0.6667, 0.4662], ["C", 0.8333, 0.0, 0.4662], ["C", 0.6667, 0.1667, 0.4662], ["C", 0.8333, 0.5, 0.4662], ["C", 0.0, 0.8333, 0.4662], ["C", 0.0, 0.3333, 0.4662], ["Si", 0.1667, 0.6667, 0.4257], ["Si", 0.3333, 0.0, 0.4257], ["Si", 0.1667, 0.1667, 0.4257], ["Si", 0.3333, 0.5, 0.4257], ["Si", 0.5, 0.8333, 0.4257], ["Si", 0.5, 0.3333, 0.4257], ["Si", 0.6667, 0.6667, 0.4257], ["Si", 0.8333, 0.0, 0.4257], ["Si", 0.6667, 0.1667, 0.4257], ["Si", 0.8333, 0.5, 0.4257], ["Si", 0.0, 0.8333, 0.4257], ["Si", 0.0, 0.3333, 0.4257], ["C", 1.0, 0.5, 0.4123], ["C", 0.1667, 0.8333, 0.4123], ["C", 0.0, 0.0, 0.4123], ["C", 0.1667, 0.3333, 0.4123], ["C", 0.3333, 0.6667, 0.4123], ["C", 0.3333, 0.1667, 0.4123], ["C", 0.5, 0.5, 0.4123], ["C", 0.6667, 0.8333, 0.4123], ["C", 0.5, 1.0, 0.4123], ["C", 0.6667, 0.3333, 0.4123], ["C", 0.8333, 0.6667, 0.4123], ["C", 0.8333, 0.1667, 0.4123], ["Si", 1.0, 0.5, 0.3717], ["Si", 0.1667, 0.8333, 0.3717], ["Si", 0.0, 0.0, 0.3717], ["Si", 0.1667, 0.3333, 0.3717], ["Si", 0.3333, 0.6667, 0.3717], ["Si", 0.3333, 0.1667, 0.3717], ["Si", 0.5, 0.5, 0.3717], ["Si", 0.6667, 0.8333, 0.3717], ["Si", 0.5, 1.0, 0.3717], ["Si", 0.6667, 0.3333, 0.3717], ["Si", 0.8333, 0.6667, 0.3717], ["Si", 0.8333, 0.1667, 0.3717], ["C", 0.1667, 0.6667, 0.3582], ["C", 0.3333, 0.0, 0.3582], ["C", 0.1667, 0.1667, 0.3582], ["C", 0.3333, 0.5, 0.3582], ["C", 0.5, 0.8333, 0.3582], ["C", 0.5, 0.3333, 0.3582], ["C", 0.6667, 0.6667, 0.3582], ["C", 0.8333, 0.0, 0.3582], ["C", 0.6667, 0.1667, 0.3582], ["C", 0.8333, 0.5, 0.3582], ["C", 0.0, 0.8333, 0.3582], ["C", 0.0, 0.3333, 0.3582], ["H", 0.1667, 0.6667, 0.3352], ["H", 0.3333, 0.0, 0.3352], ["H", 0.1667, 0.1667, 0.3352], ["H", 0.3333, 0.5, 0.3352], ["H", 0.5, 0.8333, 0.3352], ["H", 0.5, 0.3333, 0.3352], ["H", 0.6667, 0.6667, 0.3352], ["H", 0.8333, 0.0, 0.3352], ["H", 0.6667, 0.1667, 0.3352], ["H", 0.8333, 0.5, 0.3352], ["H", 0.0, 0.8333, 0.3352], ["H", 0.0, 0.3333, 0.3352], ["Si", 0.0012, 0.5039, 0.0007], ["Si", 0.1648, 0.8325, 0.0005], ["Si", 0.0001, 0.0013, 0.0009], ["Si", 0.1688, 0.3325, 0.0001], ["Si", 0.3338, 0.6681, 0.0008], ["Si", 0.328, 0.1645, 0.0], ["Si", 0.5077, 0.5003, 0.9982], ["Si", 0.6612, 0.8313, 0.9993], ["Si", 0.4944, 1.0, 0.0002], ["Si", 0.6688, 0.3327, 0.9999], ["Si", 0.8359, 0.6681, 0.0004], ["Si", 0.8329, 0.1699, 0.9993], ["C", 0.1681, 0.6675, 0.0141], ["C", 0.33, 0.9998, 0.0135], ["C", 0.1654, 0.1671, 0.015], ["C", 0.3374, 0.5006, 0.012], ["C", 0.4992, 0.8353, 0.0137], ["C", 0.4999, 0.3312, 0.0121], ["C", 0.6685, 0.6686, 0.0127], ["C", 0.8302, 0.9999, 0.0117], ["C", 0.6651, 0.1651, 0.0132], ["C", 0.8325, 0.4999, 0.014], ["C", 0.9998, 0.835, 0.0141], ["C", 0.0015, 0.3354, 0.0125], ["Si", 0.167, 0.6668, 0.0543], ["Si", 0.3323, 0.9998, 0.054], ["Si", 0.1666, 0.1666, 0.0545], ["Si", 0.3344, 0.4998, 0.0534], ["Si", 0.5, 0.834, 0.054], ["Si", 0.4999, 0.3329, 0.0534], ["Si", 0.667, 0.667, 0.0536], ["Si", 0.8322, 0.9998, 0.0534], ["Si", 0.6663, 0.1661, 0.0538], ["Si", 0.8329, 0.4998, 0.0541], ["Si", 0.0001, 0.8338, 0.0542], ["Si", 0.0002, 0.3337, 0.0537], ["C", 0.1667, 0.5, 0.0674], ["C", 0.3333, 0.8333, 0.0674], ["C", 0.1667, 1.0, 0.0674], ["C", 0.3333, 0.3333, 0.0674], ["C", 0.5, 0.6667, 0.0674], ["C", 0.5, 0.1667, 0.0674], ["C", 0.6667, 0.5, 0.0674], ["C", 0.8333, 0.8333, 0.0674], ["C", 0.6667, 1.0, 0.0674], ["C", 0.8333, 0.3333, 0.0674], ["C", 0.0, 0.6667, 0.0674], ["C", 0.0, 0.1667, 0.0674], ["Si", 0.1667, 0.5, 0.108], ["Si", 0.3333, 0.8333, 0.108], ["Si", 0.1667, 1.0, 0.108], ["Si", 0.3333, 0.3333, 0.108], ["Si", 0.5, 0.6667, 0.108], ["Si", 0.5, 0.1667, 0.108], ["Si", 0.6667, 0.5, 0.108], ["Si", 0.8333, 0.8333, 0.108], ["Si", 0.6667, 1.0, 0.108], ["Si", 0.8333, 0.3333, 0.108], ["Si", 0.0, 0.6667, 0.108], ["Si", 0.0, 0.1667, 0.108], ["C", 0.1667, 0.6667, 0.1215], ["C", 0.3333, 0.0, 0.1215], ["C", 0.1667, 0.1667, 0.1215], ["C", 0.3333, 0.5, 0.1215], ["C", 0.5, 0.8333, 0.1215], ["C", 0.5, 0.3333, 0.1215], ["C", 0.6667, 0.6667, 0.1215], ["C", 0.8333, 0.0, 0.1215], ["C", 0.6667, 0.1667, 0.1215], ["C", 0.8333, 0.5, 0.1215], ["C", 0.0, 0.8333, 0.1215], ["C", 0.0, 0.3333, 0.1215], ["Si", 0.1667, 0.6667, 0.162], ["Si", 0.3333, 0.0, 0.162], ["Si", 0.1667, 0.1667, 0.162], ["Si", 0.3333, 0.5, 0.162], ["Si", 0.5, 0.8333, 0.162], ["Si", 0.5, 0.3333, 0.162], ["Si", 0.6667, 0.6667, 0.162], ["Si", 0.8333, 0.0, 0.162], ["Si", 0.6667, 0.1667, 0.162], ["Si", 0.8333, 0.5, 0.162], ["Si", 0.0, 0.8333, 0.162], ["Si", 0.0, 0.3333, 0.162], ["C", 1.0, 0.5, 0.1754], ["C", 0.1667, 0.8333, 0.1754], ["C", 0.0, 0.0, 0.1754], ["C", 0.1667, 0.3333, 0.1754], ["C", 0.3333, 0.6667, 0.1754], ["C", 0.3333, 0.1667, 0.1754], ["C", 0.5, 0.5, 0.1754], ["C", 0.6667, 0.8333, 0.1754], ["C", 0.5, 1.0, 0.1754], ["C", 0.6667, 0.3333, 0.1754], ["C", 0.8333, 0.6667, 0.1754], ["C", 0.8333, 0.1667, 0.1754], ["Si", 1.0, 0.5, 0.216], ["Si", 0.1667, 0.8333, 0.216], ["Si", 0.0, 0.0, 0.216], ["Si", 0.1667, 0.3333, 0.216], ["Si", 0.3333, 0.6667, 0.216], ["Si", 0.3333, 0.1667, 0.216], ["Si", 0.5, 0.5, 0.216], ["Si", 0.6667, 0.8333, 0.216], ["Si", 0.5, 1.0, 0.216], ["Si", 0.6667, 0.3333, 0.216], ["Si", 0.8333, 0.6667, 0.216], ["Si", 0.8333, 0.1667, 0.216], ["C", 0.1667, 0.6667, 0.2295], ["C", 0.3333, 0.0, 0.2295], ["C", 0.1667, 0.1667, 0.2295], ["C", 0.3333, 0.5, 0.2295], ["C", 0.5, 0.8333, 0.2295], ["C", 0.5, 0.3333, 0.2295], ["C", 0.6667, 0.6667, 0.2295], ["C", 0.8333, 0.0, 0.2295], ["C", 0.6667, 0.1667, 0.2295], ["C", 0.8333, 0.5, 0.2295], ["C", 0.0, 0.8333, 0.2295], ["C", 0.0, 0.3333, 0.2295], ["H", 0.1667, 0.6667, 0.2525], ["H", 0.3333, 0.0, 0.2525], ["H", 0.1667, 0.1667, 0.2525], ["H", 0.3333, 0.5, 0.2525], ["H", 0.5, 0.8333, 0.2525], ["H", 0.5, 0.3333, 0.2525], ["H", 0.6667, 0.6667, 0.2525], ["H", 0.8333, 0.0, 0.2525], ["H", 0.6667, 0.1667, 0.2525], ["H", 0.8333, 0.5, 0.2525], ["H", 0.0, 0.8333, 0.2525], ["H", 0.0, 0.3333, 0.2525], ["O", 0.9545, 0.4935, 0.8716], ["Sr", 0.9463, 0.9679, 0.7662], ["Sr", 0.4403, 0.2167, 0.8777], ["Sr", 0.0342, 0.1656, 0.8437], ["Si", 0.0054, 0.8452, 0.6334], ["O", 0.5036, 0.9717, 0.6217], ["O", 0.7098, 0.7542, 0.7796], ["O", 0.9965, 0.6713, 0.918], ["O", 0.5655, 0.5197, 0.8584], ["O", 0.5027, 0.0063, 0.7752], ["O", 0.1283, 0.3039, 0.6261], ["Si", 0.1805, 0.8447, 0.7148], ["O", 0.6847, 0.3286, 0.9648], ["O", 0.1053, 0.7729, 0.8677], ["Sr", 0.8925, 0.268, 0.7155], ["Si", 0.3748, 0.2951, 0.7875], ["Si", 0.2278, 0.9991, 0.8148], ["O", 0.6842, 0.5334, 0.6684], ["O", 0.4368, 0.4293, 0.8097], ["Sr", 0.5809, 0.3785, 0.712], ["O", 0.2401, 0.0107, 0.7056], ["O", 0.6348, 0.8173, 0.9636], ["O", 0.4834, 0.2668, 0.6665], ["O", 0.2995, 0.1548, 0.9652], ["O", 0.9967, 0.8484, 0.6669], ["Si", 0.5792, 0.4069, 0.6464], ["O", 0.0115, 0.3824, 0.6695], ["O", 0.3442, 0.6783, 0.9657], ["O", 0.6864, 0.6003, 0.9094], ["O", 0.2928, 0.8345, 0.7383], ["O", 0.922, 0.227, 0.8828], ["Sr", 0.2115, 0.4052, 0.905], ["O", 0.5068, 0.8293, 0.6686], ["Si", 0.34, 0.4496, 0.7327], ["O", 0.9752, 0.3354, 0.8146], ["O", 0.7598, 0.8355, 0.7267], ["O", 0.8598, 0.6708, 0.9654], ["O", 0.3088, 0.3334, 0.7597], ["O", 0.1487, 0.8385, 0.6219], ["O", 0.699, 0.2785, 0.8668], ["Si", 0.5373, 0.5087, 0.9286], ["O", 0.4937, 0.8594, 0.922], ["Sr", 0.2068, 0.1723, 0.67], ["Si", 0.0661, 0.6376, 0.8899], ["Si", 0.1601, 0.1601, 0.9512], ["O", 0.023, 0.7718, 0.7326], ["O", 0.2282, 0.9252, 0.7845], ["O", 0.832, 0.1876, 0.9638], ["Sr", 0.3696, 0.9984, 0.6616], ["O", 0.9492, 0.1223, 0.6697], ["O", 0.0134, 0.0201, 0.9659], ["Sr", 0.267, 0.5834, 0.6796], ["Sr", 0.8199, 0.459, 0.8228], ["O", 0.3587, 0.6867, 0.6229], ["O", 0.1826, 0.7498, 0.6878], ["Si", 0.7592, 0.2626, 0.9438], ["O", 0.9971, 0.9828, 0.6205], ["O", 0.2379, 0.1541, 0.8035], ["O", 0.2197, 0.4966, 0.7319], ["O", 0.4281, 0.3561, 0.9162], ["Si", 0.6888, 0.6621, 0.8761], ["Sr", 0.3831, 0.8281, 0.8693], ["Si", 0.5076, 0.8287, 0.6348], ["Sr", 0.8557, 0.9955, 0.9111], ["O", 0.1721, 0.3118, 0.9651], ["O", 0.1231, 0.157, 0.9188], ["O", 0.3358, 0.746, 0.7898], ["O", 0.3435, 0.0214, 0.8384], ["O", 0.6427, 0.2106, 0.7352], ["O", 0.0116, 0.5121, 0.6222], ["O", 0.9463, 0.5658, 0.7741], ["Si", 0.0013, 0.6695, 0.952], ["O", 0.8626, 0.6963, 0.6212], ["O", 0.5057, 0.5854, 0.7393], ["O", 0.4987, 0.4733, 0.6251], ["O", 0.5438, 0.5087, 0.964], ["O", 0.8374, 0.6905, 0.858], ["O", 0.6686, 0.3595, 0.6235], ["Si", 0.9995, 0.838, 0.8581], ["O", 0.8281, 0.0493, 0.8071], ["O", 0.2084, 0.6322, 0.8969], ["O", 0.3442, 0.3826, 0.7024], ["O", 0.3143, 0.1401, 0.6235], ["Si", 0.6772, 0.6958, 0.7472], ["O", 0.945, 0.2133, 0.7626], ["Sr", 0.7695, 0.8471, 0.6752], ["O", 0.2822, 0.3494, 0.8578], ["Si", 0.4829, 0.7406, 0.9446], ["O", 0.729, 0.2349, 0.7904], ["O", 0.5007, 0.2586, 0.778], ["O", 0.6414, 0.133, 0.924], ["Si", 0.9789, 0.2523, 0.6473], ["O", 0.0024, 0.5267, 0.9656], ["Si", 0.3362, 0.8714, 0.7714], ["Sr", 0.9345, 0.5712, 0.6654], ["O", 0.8441, 0.1844, 0.6239], ["O", 0.676, 0.8042, 0.8768], ["Si", 0.8456, 0.3254, 0.884], ["O", 0.1443, 0.8111, 0.9655], ["O", 0.0559, 0.9043, 0.8253], ["O", 0.4046, 0.6305, 0.8395], ["O", 0.8589, 0.37, 0.919], ["Si", 0.8688, 0.2046, 0.7932], ["Si", 0.9088, 0.6011, 0.7426], ["Si", 0.4783, 0.0016, 0.9305], ["O", 0.3701, 0.0035, 0.908], ["Si", 0.4134, 0.4861, 0.8417], ["O", 0.8931, 0.4918, 0.7173], ["Si", 0.5935, 0.178, 0.7676], ["Sr", 0.5827, 0.8281, 0.8081], ["O", 0.4591, 0.6088, 0.9243], ["Sr", 0.1427, 0.5104, 0.7791], ["O", 0.6518, 0.8306, 0.6221], ["O", 0.4725, 0.9974, 0.9655], ["O", 0.7469, 0.589, 0.7432], ["O", 0.9997, 0.9637, 0.8757]]}, "definitions": "The barrier for holes is the channel's valence edge less the insulator's, and that for electrons is the insulator's conduction edge less the channel's. By our own rule, the glass's valence edge passes over one filled level for every 20 anions, which in oxides usually puts it 0.2 to 0.7 eV under the highest, and with nitrogen can put it further. Its conduction edge passes over up to as many empty levels that are spread over fewer than ten atoms.", "run_times": ["r²SCAN and HSE06 on the channel's crystal (8 atoms): 8 s on 16 vCPUs (Intel Xeon).", "melt, quench and vibrations of the glass with PET-MAD, 6 runs (112 atoms): 1,061 to 1,990 s each on 4 vCPUs (AMD EPYC, Intel Xeon).", "r²SCAN relaxation of the glass in the DFT code, 6 runs (112 atoms): 178 to 519 s each on 16 vCPUs (AMD EPYC, Intel Xeon).", "levels of the glass in the DFT code, once with HSE06 and twice with dielectric-dependent PBE0, 6 runs (112 atoms): 252 to 807 s each on 16 vCPUs (AMD EPYC).", "melt and quench of the insulator on the channel with PET-MAD, 10 runs (284 atoms): 754 to 1,979 s each on 16 vCPUs (AMD EPYC, Intel Xeon).", "r²SCAN relaxation of the stack in the DFT code, 10 runs (380 atoms): 244 to 595 s each on 16 vCPUs (AMD EPYC, Intel Xeon)."]}